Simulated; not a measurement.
{"formula": "AlSe", "space_group": "P6_3mc", "property": "piezoelectric response", "method": {"name": "r²SCAN+rVV10, from the Berry phases and stresses of strained cells, the Born charges and the vibrations at Γ, at 0 K, with the response to a field in r²SCAN", "program": "dft", "known_error": "In our tests of r²SCAN on three crystals like wurtzite, d₃₃ was 2 to 20% from the measured one, and a soft crystal's coefficients, or those whose electrons' and atoms' parts largely cancel, can be much further off."}, "notes": ["The coefficients are the independent ones of one domain, in Voigt's notation, with x along a and y in the plane of a and b. e is for a held strain, and d for a free crystal. Both change sign in the inverted crystal.", "The remaining notes are on the crystal's structure and ground state.", "The gap in r²SCAN+rVV10 is typically 20 to 30% too narrow, by our tests."], "caution": "Some of these results are doubtful; see the notes after them.", "values": {"largest_longitudinal_e_C_per_m2": 0.01, "largest_longitudinal_d_pC_per_N": 0.3, "largest_shear_d_pC_per_N": 0.8, "size_of_hydrostatic_d_pC_per_N": 0.0, "largest_longitudinal_g_mV_m_per_N": 4.7, "largest_thickness_coupling_k2_percent": 0.0, "largest_shear_thickness_coupling_k2_percent": 0.0, "largest_clamped_film_e31f_C_per_m2": 0.01, "largest_harvesting_figure_GPa": 0.0, "e_C_per_m2": {"e15": -0.01, "e31": 0.0, "e33": 0.0}, "d_pC_per_N": {"d15": -0.8, "d31": 0.0, "d33": 0.0}, "elastic_constants_GPa": {"C11": 100, "C12": 27.6, "C13": 9.2, "C33": 32.7, "C44": 8.1}}, "structure": {"cell": {"a": 3.746, "c": 32.928}, "sites": [["Al", "2a", 0, 0, 0], ["Al", "2a", 0, 0, 0.0783], ["Al", "2b", "1/3", "2/3", 0.2503], ["Al", "2b", "1/3", "2/3", 0.3286], ["Se", "2a", 0, 0, 0.2155], ["Se", "2a", 0, 0, 0.3634], ["Se", "2b", "1/3", "2/3", 0.1131], ["Se", "2b", "1/3", "2/3", 0.9652]], "relaxed_in": "r²SCAN+rVV10", "starting_structure": "a guess, made by putting other elements into another crystal's structure, and relaxing or resizing it with learned potentials"}, "ground_state": {"method": "r²SCAN+rVV10", "program": "dft", "energy_above_hull_meV_per_atom": 11, "magnetic_order": "none"}, "notes_on_the_results": {"notes": ["The longitudinal e is largest in size along any direction 55° from c, at −0.01 C/m². Of that, 0.00 comes from the electrons with the atoms held, and −0.01 from the atoms' shifts.", "A plate's most nearly longitudinal thickness vibration has a coupling k² of under 0.1%, however the plate is cut. A shear thickness vibration's k² is under 0.1% in any cut.", "In a film that its substrate holds in the plane, the transverse coefficient e₃₁,f, which is the charge on its faces for a stretch in the plane, is up to 0.01 C/m² in size, with the film's normal along any direction 58° from c. The harvesting figure e₃₁,f²/ε is under 0.1 GPa.", "In size, the largest longitudinal d is 0.3 pC/N, along any direction 55° from c. The largest voltage coefficient g of a plate with electrodes on its faces, which is d over the free crystal's permittivity, both along its normal, is 4.7 mV m/N, along any direction 51° from c. The largest shear coefficient of any cut is 0.8 pC/N in size, with the field along any direction normal to c, and the shear in a plane that contains the field. The hydrostatic coefficient, which is the polarisation that an equal pressure on all sides gives, is 0.0 pC/N in size. For a field along the polar axis, in whichever sense gives the larger result, the least of the three principal strain coefficients is 0.0 pC/N. That is no further from zero than its error of 0.8 pC/N, so its sign isn't settled.", "No total e here reaches 0.1 C/m², and two programs' values can differ by 0.02 C/m², so e and the figures that follow from it are rough.", "The lowest vibration at Γ, at 14 cm⁻¹, is too near zero to tell whether the crystal would distort.", "The remaining notes are on the crystal's structure and ground state.", "The crystal's relaxation moved far from the starting structure."]}, "run_times": {"this_property": ["r²SCAN+rVV10 finite-difference Γ-point phonons with their ground state (16 atoms, 49 k-points): 98 s on 16 vCPUs (Intel Xeon).", "r²SCAN DFPT permittivity and Born charges with their ground state (16 atoms, 49 k-points, further k-points of its own for the field's response): 58 s on 16 vCPUs (Intel Xeon).", "r²SCAN+rVV10 single point with Berry-phase polarisation, 5 runs (16 atoms, 49 k-points): 26 to 46 s each on 4 vCPUs (Intel Xeon), summing to 2.8 min.", "Together these used 53 vCPU-minutes."]}}